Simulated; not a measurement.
{"formula": "Y5Au2Sb", "space_group": "I4/mcm", "property": "Mössbauer parameters", "of": {"nucleus": "121Sb"}, "method": {"name": "r²SCAN", "program": "dft", "known_error": "In our tests its isomer shifts missed 16 measured ones by 0.5 mm/s on average, and its quadrupole couplings missed 83 measured ones of various elements, three of them Sb's, by 10% in the median."}, "notes": ["The parameters are for atoms at rest. Velocities are for the γ ray of 37.13 keV. The coupling is eQVzz, for the ground level's tabulated quadrupole moment Q of −543 mb (Stone, IAEA, INDC(NDS)-0833, 2021).", "The isomer shift is against InSb, from the density at the nucleus by a straight line that is fitted to the measured shifts of 16 sites. In our tests that line put InSb itself at +0.47 mm/s, and not at zero. How well it ranks similar crystals hasn't been tested.", "Spin–orbit coupling is left out, which can move the gradients at and beside Au and Sb. In our tests it moved some heavy elements' by next to nothing, and Bi's in Bi₂Se₃ by over half."], "structure": {"cell": {"a": 8.073, "c": 13.053}, "sites": [["Y", "4c", 0, 0, 0], ["Y", "16l", 0.1561, 0.6561, 0.1417], ["Au", "8h", 0.3632, 0.8632, 0], ["Sb", "4a", 0, 0, 0.25]], "relaxed_in": "r²SCAN", "starting_structure": "a calculated one, made by putting other elements into a structure from the Materials Project or the Crystallography Open Database and relaxing it with the learned potential PET-OMat"}, "values": {"sites": {"Sb": {"isomer_shift_mm_per_s": 1.69, "quadrupole_coupling_mm_per_s": 2.12, "Vzz_1e21_V_per_m2": -4.84, "asymmetry": 0, "Vzz_axis": "along c (towards a neighbouring Y)"}}}, "ground_state": {"method": "r²SCAN", "program": "dft", "energy_above_hull_meV_per_atom": 7, "magnetic_order": "none"}, "notes_on_the_results": {"notes": ["By Löwdin's projections, Sb's valence shell holds 1.54 s and 3.99 p electrons, of which the p orbital along the axis of Vzz holds 1.34 electrons, and the two across it 1.32 each on average. These counts move charge from anions to cations, so they compare only between sites with like neighbours, and to about 0.03 electron. In our tests an imbalance of under 0.2 electron followed the gradient poorly. In a few test crystals an s electron was worth about −19 mm/s of shift, and a p electron +1."]}, "run_times": {"this_property": ["r²SCAN single point with electric field gradients (16 atoms, 432 k-points): 20 s on 16 vCPUs (AMD EPYC).", "r²SCAN single point with electric field gradients (16 atoms, 200 k-points): 36 s on 4 vCPUs (Intel Xeon).", "r²SCAN single point (16 atoms, 200 k-points): 44 s on 4 vCPUs (Intel Xeon).", "Together these used 11 vCPU-minutes."]}}